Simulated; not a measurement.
{"formula": "Rb2Mn2C12O12·2H2O", "space_group": "P2_1/c", "property": "magnetocrystalline anisotropy and orbital moments", "method": {"name": "r²SCAN with spin–orbit coupling, in the projected form, by second variation, without the spins' canting", "program": "dft", "known_error": "On insulators with first-row d³ or high-spin d⁵ ions in our tests, it missed the measured anisotropy by up to 0.35 meV per magnetic atom. On eight of those in the DFT code, second variation missed by up to 0.13 meV, which was half of that crystal's measured value, and gave the wrong sign for one with a tiny anisotropy. r²SCAN has no unique form for spins that can tilt. On 60 random magnets with small cells, in the DFT code but with older PAW data and coarser k-meshes, the spin–orbit part in its multicollinear form, which we trust less, differed from the projected form's by a median of 21%, and had the other sign for 6."}, "notes": ["The anisotropy is for 0 K, and includes the dipolar energy.", "The remaining notes are on the crystal's structure and ground state.", "Without a U, the gap in r²SCAN+rVV10 of a compound with moments on an open d shell can be several times too narrow.", "r²SCAN+rVV10 can choose the wrong magnetic order, or give one to a crystal that really has none."], "structure": {"cell": {"a": 8.369, "b": 10.937, "c": 9.347, "beta": 118.32}, "sites": [["Rb", "4e", 0.1247, 0.1785, 0.1326], ["Mn", "4e", 0.4178, 0.5985, 0.6817], ["H", "4e", 0.3808, 0.1093, 0.4828], ["H", "4e", 0.418, 0.2478, 0.5228], ["C", "4e", 0.0564, 0.5594, 0.9012], ["C", "4e", 0.1251, 0.6128, 0.7921], ["C", "4e", 0.1179, 0.0096, 0.6682], ["C", "4e", 0.1724, 0.5528, 0.0684], ["C", "4e", 0.2422, 0.0302, 0.8474], ["C", "4e", 0.3441, 0.6266, 0.1367], ["O", "4e", 0.0448, 0.6997, 0.7016], ["O", "4e", 0.2103, 0.5267, 0.4478], ["O", "4e", 0.2615, 0.5549, 0.7993], ["O", "4e", 0.3283, 0.7317, 0.0761], ["O", "4e", 0.3664, 0.1088, 0.8829], ["O", "4e", 0.3871, 0.1718, 0.559], ["O", "4e", 0.4899, 0.5845, 0.2482]], "relaxed_in": "r²SCAN+rVV10", "starting_structure": "a measured one from the Crystallography Open Database"}, "values": {"anisotropy_constant_MJ_per_m3": 0.0047, "anisotropy_energy_meV_per_magnetic_atom": 0.0056, "easy_axis": "[201]", "hard_axis": "[−0.13 0 1]", "direction_is_clear_of_the_known_error": false}, "ground_state": {"method": "r²SCAN+rVV10", "program": "dft", "energy_above_hull_meV_per_atom": 123, "magnetic_order": "antiferromagnetic"}, "notes_on_the_results": {"notes": ["In the calculated order, spins are opposed in all of the Mn–Mn pairs at 4.74 Å and in all at 5.64 Å. The real crystal's pattern can be another.", "Spin–orbit coupling is added to the collinear state by second variation. In r²SCAN the spin moments within atomic spheres are Mn ±4.14 μB. Without spin–orbit coupling, and on a rough k-mesh, the gap is about 1.9 eV.", "The easiest direction comes out as [201]. Spins along b cost 0.0056 meV per magnetic atom more, and along [−0.13 0 1], the hardest, 0.0078. The barrier between the first two is K = 0.0047 MJ/m³. K is less than semilocal functionals usually miss by in an insulator, so which direction is easier isn't settled.", "In meV per magnetic atom, the energy along b less that along [201] is made of −0.0075 from spin–orbit coupling in second variation and +0.0131 from the dipolar fields between the atoms (without a sample's shape). Half the change in each element's spin–orbit energy is Rb −0.0002, Mn −0.0063, H +0.0000, C −0.0004, O −0.0010. That splits what two elements cause together equally between them, and would add up to the first part if second order were exact.", "Orbital moments projected on orthogonalised (Löwdin) atomic orbitals are all under 0.002 μB.", "The dipolar part is summed over the spin density of the run without spin–orbit coupling. It leaves out each atom's field on itself, taking an atom to be all the points that lie nearest to it. With touching spheres as the atoms, it would be +0.0191 meV per magnetic atom, in place of +0.0131.", "In its projected form, r²SCAN sees the spin density only along the direction that is being tested, so a tilt of the spins away from that direction has no exchange field. Symmetry lets the spins cant when they lie along some of these directions. The projected form leaves out the energy of that canting, which can exceed the whole anisotropy, and reverse its sign. Second variation in the multicollinear form, which includes canting but can also give an ion a false anisotropy, above all one of spin ½, would make the whole energy along b less that along [201] −0.0076 meV per magnetic atom, in place of +0.0056, and b the easiest direction.", "The finest k-mesh has 160 points, with a smearing of 0.05 eV. The directions are compared by their free energies at that smearing. The PAW data and the cutoff, of 594 eV, are the defaults of the DFT code."]}, "run_times": {"this_property": ["r²SCAN single point (68 atoms, 20 k-points, spin-polarised): 34 s on 16 vCPUs (Intel Xeon).", "NumPy and SciPy, dipolar sum over the spin density: 45 s on 16 vCPUs (Intel Xeon).", "r²SCAN single point with force-theorem magnetic anisotropy, continued from the converged state, 3 runs (68 atoms, 20 k-points, spin-polarised): from 1.7 min to 7.4 min (160-point k-mesh for the non-self-consistent bands) on 16 vCPUs (Intel Xeon), summing to 16 min.", "Together these used 4.7 vCPU-hours."]}}